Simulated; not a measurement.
{"formula": "Sr4O(SeO3)Se2", "space_group": "Pm", "property": "electronic permittivity and Born charges", "method": {"name": "HSE06 perturbation theory, with the ions held, on the structure from r²SCAN", "program": "dft", "known_error": "In our tests of HSE06 on 19 crystals without moments, the electronic permittivity was typically 2% from the measured one, and at worst 35% too low."}, "notes": ["The indices and the reflectance, at normal incidence, hold well below the gap and above the vibrations, and the polarisability is by Clausius and Mossotti's relation. A single permittivity is a mean over directions, and the single index and the reflectance follow from the mean electronic permittivity. The principal indices are listed lowest first, and the birefringence is their spread.", "Tensors have x along a and y in the plane of a and b, and a Born tensor is that of the atom at its site's listed position, with a row for each direction of the field. An element's sites are numbered in the structure's order.", "The structure's stability wasn't tested in HSE06.", "The remaining notes are on the crystal's structure and ground state.", "The gap in r²SCAN is typically 20 to 30% too narrow, by our tests."], "structure": {"cell": {"a": 4.202, "b": 9.215, "c": 6.625, "beta": 108.35}, "sites": [["Sr", "1a", 0, 0, 0], ["Sr", "1b", 0.0506, 0.5, 0.0975], ["Sr", "2c", 0.7482, 0.2758, 0.4988], ["O", "1a", 0.8819, 0, 0.5886], ["O", "1b", 0.6701, 0.5, 0.332], ["O", "2c", 0.1809, 0.1422, 0.3557], ["Se", "1a", 0.2561, 0, 0.5379], ["Se", "2c", 0.4516, 0.2586, 0.8931]], "relaxed_in": "r²SCAN", "starting_structure": "a calculated one from the Alexandria database"}, "values": {"electronic_permittivity": 4.04, "refractive_index": 2.01, "principal_refractive_indices": [1.97, 2.02, 2.041], "birefringence": 0.071, "reflectance_below_the_gap": 0.113, "electronic_polarisability_Å3_per_formula_unit": 29.3, "electronic_permittivity_tensor": [[4.07, 0, -0.05], [0, 4.17, 0], [-0.05, 0, 3.9]], "born_charges_e": [{"site": "Sr1", "mean": 2.37, "tensor": [[2.26, 0, -0.17], [0, 2.19, 0], [0, 0, 2.67]]}, {"site": "Sr2", "mean": 2.61, "tensor": [[3.06, 0, -0.02], [0, 2.7, 0], [-0.01, 0, 2.07]]}, {"site": "Sr3", "mean": 2.43, "tensor": [[2.25, -0.06, 0.05], [0, 2.55, -0.3], [0.02, -0.48, 2.48]]}, {"site": "O1", "mean": -2.03, "tensor": [[-3.14, 0, -0.02], [0, -1.55, 0], [0.49, 0, -1.39]]}, {"site": "O2", "mean": -2.66, "tensor": [[-2.11, 0, -0.01], [0, -3.17, 0], [0, 0, -2.69]]}, {"site": "O3", "mean": -1.96, "tensor": [[-1.33, -0.25, 0.22], [0.12, -1.98, 0.78], [-0.14, 0.53, -2.57]]}, {"site": "Se1", "mean": 3.17, "tensor": [[2.78, 0, -0.34], [0, 3.35, 0], [-0.25, 0, 3.37]]}, {"site": "Se2", "mean": -2.2, "tensor": [[-2.34, 0.01, 0.01], [0.02, -2.33, -0.14], [0.01, -0.2, -1.93]]}]}, "ground_state": {"method": "r²SCAN", "program": "dft", "energy_above_hull_meV_per_atom": 116, "magnetic_order": "none"}, "run_times": {"this_property": ["HSE06 single point (11 atoms, 24 k-points): 19 s on 16 vCPUs (Intel Xeon).", "HSE06 DFPT permittivity and Born charges with their ground state (11 atoms, 24 k-points, further k-points of its own for the field's response): 2.5 min on 16 vCPUs (Intel Xeon).", "Together these used 46 vCPU-minutes."]}}